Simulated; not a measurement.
{"formula": "Cu2MnSiSe4", "space_group": "Pmn2_1", "property": "band gap and magnetic moments under pressure", "method": {"name": "r²SCAN, from cells of slightly less and more volume with the shape and atoms relaxed, at 0 K", "program": "dft", "known_error": "In our tests of r²SCAN on nine mostly stiff crystals without moments, the gap's dE/d ln V was on average 1.0 eV from the measured one and its dE/dP 7 meV per GPa, though a soft crystal's error per GPa can be many times that, and those tests say nothing of a magnet's slopes."}, "notes": ["The remaining notes are on the crystal's structure and ground state.", "r²SCAN can choose the wrong magnetic order, or give one to a crystal that really has none."], "caution": "Some of these results are doubtful; see the notes after them.", "structure": {"cell": {"a": 7.906, "b": 6.755, "c": 6.498}, "sites": [["Cu", "4b", 0.2521, 0.1765, 0], ["Mn", "2a", 0, 0.6544, 0.0099], ["Si", "2a", 0, 0.3257, 0.5094], ["Se", "2a", 0, 0.3085, 0.1552], ["Se", "2a", 0, 0.6488, 0.6181], ["Se", "4b", 0.2343, 0.161, 0.6314]], "relaxed_in": "r²SCAN", "starting_structure": "a calculated one from the Materials Project"}, "values": {"gap_slope_with_pressure_meV_per_GPa": null, "gap_slope_with_log_volume_eV": null, "least_direct_gap_slope_with_log_volume_eV": null, "log_moment_slope_with_log_volume": 0.09, "hydrostatic_bulk_modulus_GPa": 66.8}, "ground_state": {"method": "r²SCAN", "program": "dft", "energy_above_hull_meV_per_atom": 3, "band_gap_eV": 1.29, "magnetic_order": "antiferromagnetic"}, "notes_on_the_results": {"notes": ["With 2% less and more volume (steps of 0.02 in ln V), and the shape and atoms relaxed, in the same magnetic order, the pressure changes by +1.40 and −1.27 GPa, which is a bulk modulus of 66.8 GPa. Each 1% of volume changes a by 0.33%, b by 0.38% and c by 0.29%.", "The r²SCAN gap changes by +43 meV when squeezed and by −57 meV when stretched. Those make no single slope. The squeezed side alone gives a dE/d ln V of −2.17 eV and the stretched side −2.87, and neither counts as a result.", "The least direct gap changes by +43 meV when squeezed and by −57 meV when stretched. Those make no single slope. The squeezed side alone gives a dE/d ln V of −2.17 eV and the stretched side −2.87, and neither counts as a result.", "The integral of the spin density's size, which is 0.62 μB per atom, changes by −0.17% when squeezed and by +0.17% when stretched, so d ln m/d ln V is 0.09.", "The remaining notes are on the crystal's structure and ground state.", "Without a U, the gap in r²SCAN of a compound with moments on an open d shell can be several times too narrow."]}, "run_times": {"this_property": ["r²SCAN relaxation in a fixed cell, 7 runs (32 atoms, 54 k-points, spin-polarised): from 88 s (2 steps) to 2.4 min (4 steps) on 16 vCPUs (AMD EPYC), summing to 14 min.", "r²SCAN single point with band energies, 3 runs (32 atoms, 54 k-points, bands at 26 k-points, spin-polarised): 85 to 89 s each on 16 vCPUs (AMD EPYC), summing to 4.4 min.", "Together these used 4.9 vCPU-hours."]}}